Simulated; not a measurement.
{"formula": "Sr3B2S6", "space_group": "C2/c", "property": "point defect", "of": {"defect": "Si on B's site"}, "method": {"name": "HSE06 supercell at one k-point, with the atoms held where r²SCAN left them after a search in PBEsol, and corrected for its size", "program": "VASP 6.6.1, with our DFT code for the band gap and the permittivities, and pydefect 0.10.1 for the correction"}, "notes": ["Charges from +1 to −1 were calculated, in a supercell of 66 atoms whose images lie 10.2 Å apart. There, at one mean-value k-point, away from Γ, VASP relaxed eleven defect structures with PBEsol, and then, with r²SCAN, the best at each charge that the defect held. A relaxation stops, often at its first step in the second functional, once it is predicted to gain under 4 meV more in the first or 8 meV in the second, and that gain is counted. One that runs out of steps may have up to 50 meV left. The size correction (after Kumagai and Oba) uses a static permittivity of 8.8 to 9.2 by axis.", "Only the nearest neighbours are listed, so longer bonds may be left out.", "The remaining notes are on the crystal's structure and ground state.", "The gap in r²SCAN is typically 20 to 30% too narrow, by our tests."], "caution": "Some of these results are doubtful; see the notes after them.", "values": {"host_band_gap_eV": 3.3, "stable_charges": [1, 0, -1], "transition_levels": [{"charges": "+1/0", "above_valence_band_eV": 1.85, "below_conduction_band_eV": 1.45}, {"charges": "0/-1", "above_valence_band_eV": 2.2, "below_conduction_band_eV": 1.1}]}, "structure": {"cell": {"a": 10.241, "b": 6.646, "c": 15.512, "beta": 102.3}, "sites": [["Sr", "4e", 0, 0.0192, 0.25], ["Sr", "8f", 0.1628, 0.4862, 0.5868], ["B", "8f", 0.1386, 0.3967, 0.8649], ["S", "8f", 0.0744, 0.2027, 0.9294], ["S", "8f", 0.111, 0.3416, 0.3923], ["S", "8f", 0.2218, 0.3069, 0.7801]], "relaxed_in": "r²SCAN", "starting_structure": "a measured one from the Crystallography Open Database"}, "ground_state": {"method": "r²SCAN", "program": "our DFT code", "energy_above_hull_meV_per_atom": 0, "magnetic_order": "none"}, "notes_on_the_results": {"notes": ["VASP then ran HSE06 on three of the defect's structures and on the perfect cell, with the atoms held. Those are the states that were stable in r²SCAN or might become so, and the hybrid hasn't tested any other charge. The valence-band top is the perfect cell's highest level, moved by r²SCAN's step from its k-point to the true top, and the gap of 3.3 eV is HSE06's by our DFT code.", "As the Fermi level rises through the gap, the defect's charge goes from +1 to 0, then −1. (+1/0) lies 1.85 eV above the valence-band top and 1.45 eV below the conduction-band bottom. (0/−1) lies 2.20 eV above the valence-band top and 1.10 eV below the conduction-band bottom.", "Counting from the valence-band top, the study from r²SCAN's energies, in the same gap, has (+1/0) at 1.78 eV; (0/−1) at 2.24 eV.", "At a charge of +1, it has 3 S at 2.02 Å, where B had 3 S at 1.83 Å. At a charge of 0, with one unpaired electron and 49% of the atoms' spin on one Si, it has 3 S at 2.08 to 2.12 Å, where B had 3 S at 1.83 Å, and lies 0.4 Å off the site. At a charge of −1, it has 3 S at 2.16 to 2.25 Å, where B had 3 S at 1.83 Å, and lies 0.7 Å off the site.", "HSE06 often makes so wide a gap too narrow, by a few tenths of an eV or, in the widest, by over 2 eV, so levels may lie further from one edge or both than is given, and one just inside the true gap may be missed."], "on_the_method": {"known_error": "Twenty donors' levels were 0.13 eV from measured ones on average, but the eight deeper than 0.1 eV were 0.3 off and the worst 1.2."}}, "run_times": {"this_property": ["Our DFT code, r²SCAN single point (22 atoms, 24 k-points): 12 s on 4 vCPUs (AMD EPYC).", "Our DFT code, HSE06 single point with band energies (22 atoms, 30 k-points, bands at 4 k-points): 2.3 min on 32 vCPUs (AMD EPYC).", "Our DFT code, r²SCAN single point with band energies (22 atoms, 36 k-points, bands at 4 k-points): 18 s on 4 vCPUs (AMD EPYC).", "Our DFT code, r²SCAN DFPT Γ-point phonons, permittivity and Born charges with their ground state (22 atoms, 32 k-points, further k-points of its own for the field's response): 81 s on 16 vCPUs (AMD EPYC).", "pydefect, finite-size charge corrections, 12 runs: 2 to 3 s each on 4 vCPUs (AMD EPYC), summing to 26 s.", "Its runs, timed or not, include those on the perfect crystal, and the semilocal search for the defect's structures."]}}